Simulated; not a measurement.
{"material": "amorphous Sb₂₉Se₇₁", "family": "selector and phase-change alloys", "design": {"base": "Se", "second": "Sb", "second_percent": 29, "third": null, "third_percent": 0, "fourth": null, "fourth_percent": 0}, "nominal_atomic_percent": {"Sb": 29.0, "Se": 71.0}, "method": "One cell of this glass, which learned potentials quenched from the melt and DFT then relaxed. One cell's values scatter about the glass's. The melts were cooled under a load, which was chosen to bring six trial glasses near their measured densities. So fast a quench leaves more disorder than a real glass has, and the composition may really crystallise or unmix. VASP then calculated the cells in r²SCAN+rVV10 at one k-point, without spin. A cell counts as relaxed if no force is over 0.15 eV/Å. A learned potential proposes how the ions follow a strain or a field, and directions in which it slides are pinned. That can leave one cell's modulus a fifth too high. The moduli are Voigt's averages, an upper bound. Neighbours are counted within 0.4 Å of the sum of their covalent radii but not across four-membered rings, and their means are over the atoms. The mean bond length averages each kind of bond's median. The formation energy is from the elements' crystals and molecules, whose runs had their own cutoff and k-meshes, with no correction. The electrons' responses are plain r²SCAN's. The spectrum is of independent electrons on a finer mesh, with the empty bands raised by HSE06's shift. Tauc's line is fitted where α is 100,000 to 400,000 per cm. The index is at 1550 nm, from that spectrum alone. The index leaves out the defects' absorption, below the Tauc gap or under 0.25 eV in r²SCAN. A nearly gapless cell's index can be a fifth from the others'.", "check_against_measurements": {"summary": "Against measurements on chalcogenide films and glasses, this method's mean error, and its root-mean-square error in a change, were: density 3% low and 4% (32 cases, and 1 with no value); Young's modulus 14% low and 20% (32 cases); index 7% high and 11% (18 cases); dielectric constant κ 4% high and 24% (8 cases, and 2 with no value); Tauc gap 22% low and 29% (27 cases). Over amorphous materials of all sorts, they were 1% high and 2% for 50 bond lengths, and 1% high and 13% for 53 coordination numbers. Between like materials the Tauc gap did no better than predicting no change. There were too few cases to judge dielectric constant κ. No formation energy or thermal conductivity was compared.", "properties": {"density": {"bar": "met", "least_change_taken_as_resolved": "10%"}, "Young's modulus": {"bar": "missed, with an error in a change of 20%, against a bar of 13% and 44% for predicting no change", "least_change_taken_as_resolved": "22%"}, "refractive index": {"bar": "missed, with an error in a change of 11%, against a bar of 3.5% and 22% for predicting no change", "least_change_taken_as_resolved": "13%"}, "mean bond length": {"bar": "missed, with an error in a change of 2.7% among films, against a bar of 2% and 22% for predicting no change", "least_change_taken_as_resolved": "4%"}, "mean coordination number": {"bar": "missed, with an error in a change of 13% (15% among films), against a bar of 10% and 69% for predicting no change", "least_change_taken_as_resolved": "17%"}}, "failed": {"Tauc gap, between like materials": "an error in a change of 29%, against a bar of 9% and 24% for predicting no change"}}, "atoms_in_the_cell": {"Sb": 30, "Se": 73}, "density_g_per_cm3": 5.046, "youngs_modulus_gpa": 19.584, "mean_bond_length_angstrom": 2.598, "formation_energy_ev_per_atom": -0.093, "bulk_modulus_gpa": 16.354, "shear_modulus_gpa": 7.53, "failures": [], "structure_from_the_learned_potential": {"cubic_cell_side_angstrom": 14.49, "positions_angstrom": {"Sb": [[5.523, 13.931, 2.087], [1.187, 0.306, 2.271], [11.124, 8.825, 3.105], [4.961, 4.582, 6.248], [4.522, 10.912, 13.571], [11.116, 11.722, 0.985], [13.969, 14.03, 9.934], [3.254, 3.626, 9.906], [13.216, 13.903, 4.769], [7.8, 8.568, 7.457], [11.031, 1.681, 9.528], [9.435, 7.891, 12.944], [13.929, 5.857, 2.845], [5.451, 3.232, 1.957], [3.917, 7.637, 1.056], [2.118, 2.015, 6.913], [2.724, 8.206, 11.182], [6.775, 5.727, 9.517], [0.472, 9.64, 3.458], [4.693, 0.945, 12.817], [10.987, 5.508, 5.811], [8.823, 12.718, 6.151], [4.875, 11.229, 9.555], [11.451, 14.306, 12.999], [7.294, 6.298, 3.995], [0.058, 3.438, 14.413], [10.786, 4.69, 13.69], [5.406, 11.542, 5.879], [11.387, 6.696, 9.646], [4.181, 4.822, 13.31]], "Se": [[7.809, 11.308, 8.108], [2.316, 1.368, 11.52], [1.464, 7.273, 3.848], [6.86, 8.284, 9.998], [12.363, 10.127, 11.527], [9.612, 9.614, 1.048], [6.569, 13.856, 5.455], [6.874, 1.383, 0.819], [13.966, 12.794, 2.482], [9.438, 12.986, 13.997], [8.406, 2.248, 6.737], [2.115, 9.595, 0.444], [12.994, 2.249, 11.411], [12.341, 10.827, 8.463], [13.085, 0.679, 7.815], [9.335, 5.892, 11.032], [10.56, 6.349, 2.958], [4.396, 8.906, 8.202], [4.48, 2.023, 8.121], [1.31, 4.126, 2.11], [10.042, 9.925, 11.388], [3.712, 13.55, 0.104], [12.226, 3.692, 1.132], [7.324, 13.312, 11.625], [8.915, 0.458, 8.099], [11.085, 0.568, 2.451], [13.313, 9.009, 1.559], [10.423, 8.206, 7.666], [4.157, 5.825, 8.619], [11.752, 4.547, 8.26], [3.232, 2.634, 14.358], [9.986, 13.038, 3.174], [6.854, 11.078, 12.249], [10.898, 13.71, 10.535], [13.451, 4.928, 5.278], [11.84, 7.205, 13.487], [2.292, 9.268, 7.093], [9.511, 2.144, 3.168], [13.342, 8.977, 5.473], [1.123, 8.195, 13.316], [12.638, 4.546, 11.833], [2.663, 3.961, 5.242], [5.14, 9.414, 2.6], [12.974, 11.711, 13.122], [2.134, 14.42, 9.655], [12.225, 10.98, 6.102], [14.462, 11.604, 9.089], [2.749, 10.936, 11.132], [5.057, 8.207, 13.234], [0.72, 12.704, 6.028], [2.099, 5.22, 11.78], [5.57, 3.513, 11.545], [6.798, 6.778, 1.377], [0.98, 3.571, 8.66], [5.389, 13.937, 10.469], [3.705, 12.499, 7.627], [14.406, 1.641, 4.135], [14.367, 0.864, 0.066], [1.168, 7.345, 7.792], [7.28, 4.761, 0.306], [3.608, 11.862, 3.862], [7.938, 11.075, 4.137], [4.265, 1.262, 3.412], [0.358, 7.994, 9.89], [7.826, 5.726, 7.122], [9.739, 2.014, 13.222], [8.617, 8.937, 4.66], [8.758, 2.168, 11.147], [7.0, 3.665, 4.072], [2.476, 13.712, 4.856], [4.869, 6.802, 4.765], [10.335, 2.65, 5.383], [6.359, 10.629, 1.006]]}}, "structure_relaxed_by_dft": {"cubic_cell_side_angstrom": 14.579, "positions_angstrom": {"Sb": [[5.565, 13.98, 2.128], [1.071, 0.455, 2.331], [11.251, 8.911, 3.21], [4.909, 4.579, 6.181], [4.658, 10.972, 13.472], [11.097, 11.851, 1.085], [14.127, 14.13, 10.021], [3.335, 3.585, 10.071], [13.211, 14.041, 4.832], [7.875, 8.407, 7.512], [11.268, 1.777, 9.593], [9.41, 8.214, 13.323], [14.096, 5.916, 2.853], [5.479, 3.175, 1.935], [3.85, 7.891, 1.015], [2.046, 2.148, 7.014], [2.57, 8.241, 11.247], [6.818, 5.416, 9.454], [0.47, 9.713, 3.656], [4.735, 0.904, 13.1], [11.062, 5.587, 5.58], [8.843, 12.534, 6.251], [4.773, 11.114, 9.529], [11.591, 14.184, 12.946], [7.391, 6.303, 4.037], [14.529, 3.432, 14.465], [10.767, 4.839, 13.685], [5.335, 11.614, 5.857], [11.32, 6.399, 9.855], [4.1, 4.8, 13.556]], "Se": [[7.734, 11.105, 8.164], [2.384, 1.275, 11.589], [1.557, 7.364, 3.735], [7.048, 7.937, 10.027], [12.472, 10.319, 11.579], [9.597, 9.689, 1.244], [6.678, 13.87, 5.726], [6.902, 1.358, 0.704], [14.05, 12.947, 2.586], [9.502, 13.044, 14.003], [8.644, 2.4, 6.627], [2.162, 9.831, 0.342], [13.08, 2.392, 11.536], [12.314, 11.014, 8.419], [13.228, 0.854, 7.973], [9.258, 5.937, 11.46], [10.711, 6.371, 3.019], [4.403, 8.788, 8.051], [4.455, 2.047, 8.09], [1.28, 4.128, 2.065], [10.165, 10.057, 11.602], [3.713, 13.657, 0.258], [12.213, 3.803, 1.079], [7.458, 12.964, 11.37], [9.393, 0.703, 7.967], [11.086, 0.641, 2.24], [13.407, 9.183, 1.694], [10.449, 8.114, 7.93], [4.255, 5.752, 8.774], [11.625, 4.271, 8.38], [3.139, 2.53, 14.478], [10.055, 13.231, 3.162], [6.953, 10.756, 12.003], [11.008, 13.789, 10.451], [13.556, 5.094, 5.329], [11.721, 7.292, 13.921], [2.242, 9.148, 7.145], [9.486, 2.167, 2.942], [13.362, 8.972, 5.576], [1.016, 8.443, 13.381], [12.768, 4.664, 11.869], [2.582, 4.044, 5.258], [5.265, 9.543, 2.513], [13.142, 11.939, 13.159], [2.173, 14.576, 9.61], [12.208, 11.012, 6.065], [14.462, 11.715, 9.058], [2.657, 10.937, 11.064], [5.056, 8.277, 13.295], [0.706, 13.042, 6.18], [2.141, 5.231, 11.948], [5.678, 3.624, 11.891], [7.163, 6.794, 1.402], [1.036, 3.68, 8.87], [5.342, 13.69, 10.796], [3.637, 12.446, 7.625], [14.282, 1.738, 4.171], [14.298, 0.861, 0.1], [1.117, 7.249, 7.991], [8.178, 4.95, 0.358], [3.597, 12.272, 3.87], [8.106, 11.047, 4.189], [4.408, 1.362, 3.441], [0.201, 8.02, 10.007], [7.84, 5.635, 7.054], [9.766, 2.319, 13.228], [8.74, 8.896, 4.794], [9.039, 2.416, 11.078], [7.002, 3.685, 4.049], [2.443, 14.056, 4.988], [4.948, 6.826, 4.703], [10.454, 2.759, 5.106], [6.431, 10.811, 0.897]]}}, "run_times": ["melt and quench on a learned NEP in LAMMPS, and an anneal on PET-MAD-S 1.6, 6 runs (97 to 103 atoms): 684 to 1,301 s each on 4 vCPUs (AMD EPYC, Intel Xeon).", "r²SCAN+rVV10 relaxation in VASP, 6 runs (97 to 103 atoms): 830 to 1,766 s each on 16 vCPUs (AMD EPYC, Intel Xeon).", "r²SCAN response to a field in VASP, 2 runs (97 to 103 atoms): 3,202 to 4,173 s each on 16 vCPUs (AMD EPYC).", "r²SCAN+rVV10 force constants in VASP, 2 runs (97 to 103 atoms): 620 to 712 s each on 16 vCPUs (AMD EPYC, Intel Xeon).", "r²SCAN+rVV10 elastic constants in VASP, 6 runs (97 to 103 atoms): 1,041 to 1,523 s each on 16 vCPUs (AMD EPYC, Intel Xeon).", "HSE06 levels in VASP, 4 runs (97 to 103 atoms): 150 to 359 s each on 16 vCPUs (AMD EPYC, Intel Xeon).", "r²SCAN optical spectrum in VASP, 4 runs (97 to 103 atoms): 449 to 939 s each on 16 vCPUs (AMD EPYC, Intel Xeon).", "r²SCAN response to a field in VASP, with no result, 2 runs: 60 to 80 s each on 16 vCPUs (Intel Xeon)."]}